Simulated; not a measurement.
{"formula": "TaO2F", "space_group": "Imma", "property": "Seebeck coefficient against doping and temperature", "of": {"carriers": "holes"}, "method": {"name": "Boltzmann equation at a constant relaxation time, on HSE06's bands with spin–orbit coupling, as our own script fitted them to its levels and r²SCAN's", "program": "The DFT code and BoltzTraP2 26.3.1", "known_error": "In our only tests with gaps over 1 eV in r²SCAN, on three oxides and TiCoSb, whose gaps reach 2.2 eV, it fell short of all 14 measured coefficients, typically by a third."}, "notes": ["BoltzTraP2 interpolated the bands from 378 k-points that symmetry leaves distinct, and misses further points near the edges by about 1 meV.", "Each mass is that of one parabolic band with as many holes and the same conductivity or Seebeck coefficient.", "The values without an axis are for grains of all orientations side by side.", "While one sign of carrier conducts, the coefficient depends on how the relaxation time changes with energy, and not on its length. The second set of values has scattering in proportion to the density of states, which in doped crystals missed measurements by more, nearly always falling short, and sometimes had the wrong sign.", "Doping only moves the Fermi level in the static crystal's bands, which is crude at 10²¹ per cm³. Phonon drag and polarons are left out, and whether the crystal can be so doped or so heated isn't calculated.", "The remaining notes are on the crystal's structure and ground state.", "In a wide-gap oxide of Ti, V, Nb, Ta, Mo or W, the gap in r²SCAN is typically 0 to 15% below the measured edge of absorption, by our tests.", "With spin–orbit coupling a gap in r²SCAN is usually too narrow, so it needn't be nearer the real one than the gap without."], "caution": "Some of these results are doubtful; see the notes after them.", "structure": {"cell": {"a": 5.615, "b": 7.666, "c": 5.637}, "sites": [["Ta", "4e", 0, 0.25, 0.0288], ["O", "4a", 0, 0, 0], ["O", "4c", 0.25, 0.25, 0.25], ["F", "4d", 0.25, 0.25, 0.75]], "relaxed_in": "r²SCAN", "starting_structure": "a calculated one from the Open Quantum Materials Database"}, "values": {"net_doping_per_cm3": [1e+18, 1e+19, 1e+20, 1e+21], "seebeck_coefficient_microvolt_per_K": {"300 K": [695, 497, 299, 110], "600 K": [761, 562, 364, 170], "900 K": [800, 602, 404, 208]}, "seebeck_coefficient_with_scattering_by_density_of_states_microvolt_per_K": {"300 K": [645, 448, 260, 93], "600 K": [730, 532, 335, 144], "900 K": [770, 571, 373, 178]}, "seebeck_coefficient_by_axis_microvolt_per_K": {"a": {"300 K": [696, 498, 301, 112], "600 K": [762, 563, 365, 170], "900 K": [798, 600, 402, 205]}, "b": {"300 K": [693, 494, 297, 106], "600 K": [758, 559, 361, 168], "900 K": [800, 602, 404, 209]}, "c": {"300 K": [697, 499, 302, 113], "600 K": [764, 565, 367, 172], "900 K": [801, 603, 405, 208]}}, "conductivity_over_relaxation_time_1e18_per_ohm_m_s": {"300 K": [0.02, 0.2, 2.0, 18], "600 K": [0.018, 0.18, 1.8, 17], "900 K": [0.016, 0.16, 1.6, 15]}, "conductivity_over_relaxation_time_by_axis_1e18_per_ohm_m_s": {"a": {"300 K": [0.018, 0.18, 1.8, 17], "600 K": [0.016, 0.16, 1.6, 15], "900 K": [0.014, 0.14, 1.4, 14]}, "b": {"300 K": [0.023, 0.23, 2.3, 21], "600 K": [0.02, 0.2, 2.0, 18], "900 K": [0.017, 0.17, 1.7, 16]}, "c": {"300 K": [0.018, 0.18, 1.8, 17], "600 K": [0.017, 0.17, 1.7, 16], "900 K": [0.015, 0.15, 1.5, 14]}}, "fermi_level_below_the_valence_band_top_eV": {"300 K": [-0.14, -0.08, -0.02, 0.07], "600 K": [-0.34, -0.22, -0.1, 0.05], "900 K": [-0.55, -0.37, -0.19, 0.0]}, "conductivity_mass_in_electron_masses": {"300 K": [1.4, 1.4, 1.4, 1.5], "600 K": [1.6, 1.6, 1.6, 1.7], "900 K": [1.8, 1.8, 1.8, 1.9]}, "seebeck_mass_in_electron_masses": {"300 K": [4.8, 4.8, 4.7, 4.0], "600 K": [4.0, 4.0, 3.9, 3.7], "900 K": [3.6, 3.6, 3.6, 3.4]}, "highest_power_factor_over_relaxation_time_1e10_W_per_m_K2_s": {"300 K": 26, "600 K": 48, "900 K": 64}, "doping_at_that_power_factor_per_cm3": {"300 K": 5e+20, "600 K": 1e+21, "900 K": 1e+21}, "seebeck_coefficient_at_that_power_factor_microvolt_per_K": {"300 K": 167, "600 K": 173, "900 K": 208}, "gap_of_these_bands_eV": 3.97}, "ground_state": {"method": "r²SCAN", "program": "dft", "energy_above_hull_meV_per_atom": 38, "magnetic_order": "none"}, "notes_on_the_results": {"notes": ["The bands are r²SCAN's, corrected by a fit to HSE06's own levels at 60 k-points. Near the edges the fit misses a point that is left out of it by about 5 meV, on average.", "The bands have a gap of 3.97 eV, against a gap of 2.92 eV in r²SCAN with spin–orbit coupling.", "Within 0.3 eV of their top, the valence bands have maxima at Γ (one valley) and at Γ (one valley, 0.03 eV lower).", "The highest power factor is sought among the dopings of 10¹⁷ to 10²¹ per cm³ that give the coefficient the carriers' own sign, and leave the Fermi level within 0.5 eV of the gap. At 900 K it is still rising at one of those limits.", "The remaining notes are on the crystal's structure and ground state.", "The crystal lies 38 meV per atom above another structure of this formula, one from our own calculations in space group P3_121."]}, "run_times": {"this_property": ["r²SCAN+SOC single point with band energies, 4 runs (8 atoms, 4×4×4 k-mesh): from 8 s (bands at 58 k-points) to 17 s (bands at 110 k-points) on 16 vCPUs (AMD EPYC), summing to 48 s.", "r²SCAN+SOC single point with band energies, 2 runs (8 atoms, 4×4×4 k-mesh): 10 s (bands at 13 k-points) and 10 s (bands at 12 k-points) on 4 vCPUs (AMD EPYC).", "Gaussian-process model of a hybrid's correction to the bands, 3 runs: 2 s each on 4 vCPUs (AMD EPYC), summing to 6 s.", "HSE06+SOC single point with band energies, 2 runs (8 atoms, 48 k-points, light settings): 29 s (bands at 20 k-points) and 39 s (bands at 27 k-points) on 16 vCPUs (AMD EPYC).", "BoltzTraP2, band interpolation and Boltzmann transport (8 atoms, 9 bands, 378 irreducible k-points): 8 s on 4 vCPUs (AMD EPYC).", "BoltzTraP2, band interpolation and search for valleys (8 atoms, 9 bands, 378 irreducible k-points): 4 s on 4 vCPUs (AMD EPYC).", "Together these used 33 vCPU-minutes."]}}